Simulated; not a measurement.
{"material": "amorphous La₀.₉Zr₀.₁O₁.₁₃N₀.₂₈ on GaN", "family": "amorphous insulators on GaN and silicon carbide", "design": {"channel": "GaN", "host": "La", "guest": "Zr", "share": 0.1, "nitrogen": 0.2}, "what": "one cell of amorphous La₀.₉Zr₀.₁O₁.₁₃N₀.₂₈", "formula": "La35Zr4N11O44", "method": "Quenched from the melt with the learned potential PET-MAD, which also gave the vibrations, and relaxed with its cell in r²SCAN (our DFT code). The gap with vibrations is from one snapshot, so its difference from the gap at rest is noisy. A gap is at Γ. It passes over one filled level for every 20 anions, and up to as many empty ones that are spread over fewer than ten atoms. The optical permittivity is from r²SCAN in VASP.", "check_against_measurements": {"summary": "Barriers for holes were compared with 18 photoemission values from three groups, mostly of simple oxides on GaN. A change of insulator within one group's values was 0.63 eV off, against 1.03 eV for predicting no change, but among the metal oxides alone it was hardly better than predicting no change. Barriers for electrons failed the same check (1.6 eV off, no better than no change), and oxynitrides, the interface's own dipole and the other properties are unchecked.", "properties": {"barrier for holes": {"bar": "missed, with an error in a change of 0.63 eV, where 0.5 was allowed and predicting no change gives 1.03", "least_change_taken_as_resolved": "0.65 eV"}}, "failed": {"barrier for electrons": "an error in a change of 1.63 eV, against a bar of 0.50 and 1.60 for predicting no change"}}, "known_limit": "Against 12 measured cases on GaN and SiC, ten of this method's conduction edges were within about 0.8 eV, as often high as low. MgO's was about 3 eV too low, and that of an oxide of Al and Ti 1.5 eV too high. So a change in the barrier for electrons between insulators was no better than predicting none.", "caveats": ["By our own rule, a cell is partly crystallised if its cations' strongest Bragg peak is over half a perfect crystal's. Glassy ones have 0.15 to 0.4 of it, and some lie between.", "The hybrid's gaps of these glasses can miss those of real films by about 2 eV either way. Silica's is 9.9 eV against a measured 8.9 (Afanas'ev and Stesmans, 2000), and MgO's barriers on GaN are 2.3 eV for holes and 0.1 for electrons, against a measured 1.2 and 2.8 (Supardan and colleagues, 2019)."], "quench_ps": 14.1, "partly_crystallised": true, "density_g_cm3": 5.935, "optical_permittivity_zz": 4.733, "gap_ev": {"r2scan": 2.504, "hse06": 3.26, "dielectric_dependent_pbe0": 3.708, "dielectric_dependent_pbe0_with_vibrations": 3.591}, "cations": {"La": {"anions_around": 5.943, "median_bond_angstrom": 2.472}, "Zr": {"anions_around": 5.25, "median_bond_angstrom": 2.112}}, "largest_force_left_ev_angstrom": 0.046, "structure_from_learned_potential": {"lattice_angstrom": [[11.909, 0.0, 0.0], [0.0, 11.909, 0.0], [0.0, 0.0, 11.909]], "sites_fractional": [["O", 0.6446, 0.5806, 0.3314], ["Zr", 0.7645, 0.5716, 0.6815], ["Zr", 0.3449, 0.8288, 0.5049], ["La", 0.9136, 0.2533, 0.9821], ["O", 0.1857, 0.773, 0.5705], ["La", 0.7679, 0.2867, 0.5992], ["La", 0.5126, 0.3718, 0.7064], ["La", 0.5331, 0.0348, 0.5742], ["O", 0.9188, 0.8221, 0.0626], ["O", 0.3246, 0.3756, 0.7936], ["O", 0.7196, 0.0882, 0.2328], ["N", 0.4252, 0.9193, 0.204], ["La", 0.8276, 0.0979, 0.4073], ["La", 0.4987, 0.8608, 0.0274], ["La", 0.5402, 0.6048, 0.4953], ["O", 0.8962, 0.462, 0.6325], ["O", 0.1262, 0.839, 0.9117], ["O", 0.8967, 0.6105, 0.223], ["N", 0.3348, 0.9699, 0.6094], ["La", 0.1782, 0.0221, 0.0143], ["La", 0.2871, 0.5466, 0.6869], ["O", 0.0044, 0.1028, 0.0742], ["O", 0.6323, 0.7468, 0.9554], ["La", 0.2575, 0.517, 0.3851], ["O", 0.6537, 0.179, 0.4802], ["O", 0.0039, 0.2862, 0.8054], ["O", 0.3988, 0.4551, 0.543], ["La", 0.2309, 0.857, 0.7467], ["O", 0.617, 0.9221, 0.7284], ["O", 0.8763, 0.456, 0.9581], ["La", 0.5788, 0.1903, 0.1248], ["O", 0.6151, 0.332, 0.2551], ["O", 0.9907, 0.8894, 0.6666], ["O", 0.158, 0.0375, 0.8007], ["O", 0.3766, 0.6782, 0.3779], ["La", 0.0806, 0.9435, 0.4808], ["La", 0.0488, 0.4929, 0.1662], ["O", 0.6935, 0.3011, 0.779], ["O", 0.6306, 0.4163, 0.5462], ["O", 0.4043, 0.7005, 0.6313], ["O", 0.8538, 0.0186, 0.8891], ["La", 0.7764, 0.6807, 0.0665], ["La", 0.7903, 0.7296, 0.3733], ["N", 0.0241, 0.1438, 0.5256], ["O", 0.9854, 0.9939, 0.304], ["La", 0.9836, 0.102, 0.7211], ["La", 0.6673, 0.1014, 0.829], ["La", 0.509, 0.5255, 0.1837], ["N", 0.6116, 0.5469, 0.7696], ["O", 0.6872, 0.514, 0.1072], ["La", 0.5443, 0.7386, 0.7753], ["La", 0.0392, 0.8054, 0.2267], ["La", 0.7827, 0.8776, 0.6306], ["O", 0.1533, 0.4868, 0.9982], ["La", 0.0591, 0.1824, 0.2515], ["O", 0.7912, 0.0913, 0.6599], ["La", 0.2297, 0.6913, 0.9898], ["La", 0.7813, 0.4251, 0.2709], ["O", 0.1744, 0.636, 0.2388], ["N", 0.7548, 0.9205, 0.4461], ["La", 0.0229, 0.6728, 0.5984], ["O", 0.3752, 0.789, 0.8799], ["La", 0.5092, 0.3015, 0.4131], ["La", 0.3004, 0.1574, 0.7379], ["Zr", 0.317, 0.7776, 0.2385], ["La", 0.6734, 0.4257, 0.9344], ["La", 0.0295, 0.3486, 0.5067], ["La", 0.0058, 0.4891, 0.826], ["N", 0.4941, 0.1708, 0.7106], ["N", 0.7219, 0.6859, 0.5645], ["N", 0.2329, 0.1331, 0.1868], ["O", 0.616, 0.0215, 0.0152], ["La", 0.9478, 0.8329, 0.8625], ["O", 0.8633, 0.3159, 0.4138], ["N", 0.1994, 0.8382, 0.1239], ["La", 0.8135, 0.9911, 0.089], ["N", 0.8778, 0.6644, 0.7736], ["N", 0.2476, 0.8963, 0.3661], ["O", 0.9418, 0.3271, 0.1631], ["O", 0.3069, 0.1633, 0.933], ["La", 0.3073, 0.3408, 0.9859], ["O", 0.4614, 0.1119, 0.3588], ["O", 0.1109, 0.3859, 0.3292], ["O", 0.7096, 0.822, 0.1931], ["O", 0.1437, 0.5109, 0.5609], ["Zr", 0.3277, 0.0334, 0.2881], ["O", 0.1444, 0.6413, 0.7798], ["O", 0.4937, 0.3694, 0.0285], ["La", 0.5997, 0.9395, 0.3122], ["O", 0.9794, 0.7636, 0.4297], ["O", 0.7208, 0.2349, 0.0064], ["O", 0.4012, 0.6847, 0.1126], ["O", 0.5084, 0.8574, 0.4667], ["O", 0.3952, 0.4208, 0.2941]]}, "structure_after_r2scan": {"lattice_angstrom": [[12.102, 0.18, -0.125], [0.18, 11.408, -0.007], [-0.125, -0.007, 12.334]], "sites_fractional": [["O", 0.6436, 0.5835, 0.332], ["Zr", 0.7707, 0.5712, 0.6788], ["Zr", 0.3444, 0.8304, 0.508], ["La", 0.9037, 0.2529, 0.9873], ["O", 0.1944, 0.7668, 0.5713], ["La", 0.7666, 0.2803, 0.5983], ["La", 0.5172, 0.3788, 0.6979], ["La", 0.5368, 0.0297, 0.5755], ["O", 0.916, 0.8162, 0.0606], ["O", 0.3286, 0.3826, 0.7908], ["O", 0.7099, 0.0843, 0.228], ["N", 0.4224, 0.9177, 0.206], ["La", 0.8204, 0.0976, 0.39], ["La", 0.5053, 0.8454, 0.0402], ["La", 0.5472, 0.6146, 0.4948], ["O", 0.9022, 0.4514, 0.6397], ["O", 0.1279, 0.844, 0.9125], ["O", 0.8957, 0.6064, 0.226], ["N", 0.3404, 0.9682, 0.6152], ["La", 0.1837, 0.0274, 0.0144], ["La", 0.2854, 0.5508, 0.6745], ["O", 0.0089, 0.1015, 0.0742], ["O", 0.6186, 0.704, 0.9625], ["La", 0.2598, 0.5115, 0.3871], ["O", 0.6543, 0.1693, 0.4788], ["O", 0.0091, 0.2862, 0.8348], ["O", 0.3972, 0.4495, 0.5364], ["La", 0.2282, 0.8579, 0.7471], ["O", 0.6298, 0.9158, 0.7233], ["O", 0.8649, 0.4732, 0.9537], ["La", 0.5704, 0.1974, 0.1121], ["O", 0.6106, 0.3276, 0.2536], ["O", 0.0023, 0.8928, 0.6731], ["O", 0.1652, 0.0461, 0.7985], ["O", 0.3741, 0.677, 0.3776], ["La", 0.0833, 0.9488, 0.4832], ["La", 0.0517, 0.4936, 0.1726], ["O", 0.6986, 0.3067, 0.7788], ["O", 0.6291, 0.4139, 0.5438], ["O", 0.4105, 0.6983, 0.6325], ["O", 0.8513, 0.0244, 0.8972], ["La", 0.7797, 0.6686, 0.0672], ["La", 0.7975, 0.7255, 0.3739], ["N", 0.03, 0.1468, 0.5433], ["O", 0.9855, 0.9989, 0.31], ["La", 0.9913, 0.1086, 0.727], ["La", 0.6698, 0.1027, 0.8265], ["La", 0.511, 0.5225, 0.1877], ["N", 0.6177, 0.5549, 0.7558], ["O", 0.6884, 0.5021, 0.1116], ["La", 0.5411, 0.744, 0.7801], ["La", 0.038, 0.8138, 0.2254], ["La", 0.7923, 0.8763, 0.6244], ["O", 0.1455, 0.494, 0.0014], ["La", 0.0602, 0.1817, 0.2436], ["O", 0.796, 0.0881, 0.6687], ["La", 0.2322, 0.6935, 0.991], ["La", 0.7781, 0.4201, 0.2687], ["O", 0.1712, 0.6397, 0.2472], ["N", 0.7544, 0.9173, 0.4401], ["La", 0.0235, 0.674, 0.6013], ["O", 0.3728, 0.7902, 0.8857], ["La", 0.5121, 0.3017, 0.411], ["La", 0.3127, 0.1594, 0.7415], ["Zr", 0.3104, 0.776, 0.2416], ["La", 0.6649, 0.4421, 0.9286], ["La", 0.0256, 0.3489, 0.5013], ["La", 0.0057, 0.4903, 0.8342], ["N", 0.5022, 0.1729, 0.7062], ["N", 0.7392, 0.6786, 0.5529], ["N", 0.2323, 0.1415, 0.1798], ["O", 0.6122, 0.0139, 0.0054], ["La", 0.9494, 0.8385, 0.8662], ["O", 0.8584, 0.3103, 0.415], ["N", 0.1931, 0.8425, 0.1278], ["La", 0.7953, 0.9864, 0.0849], ["N", 0.8751, 0.6783, 0.7626], ["N", 0.2483, 0.906, 0.3683], ["O", 0.9343, 0.3304, 0.1639], ["O", 0.3223, 0.1623, 0.9326], ["La", 0.3069, 0.3481, 0.9771], ["O", 0.4548, 0.1072, 0.3678], ["O", 0.1081, 0.3835, 0.3281], ["O", 0.6912, 0.825, 0.1742], ["O", 0.143, 0.5063, 0.5554], ["Zr", 0.3262, 0.0396, 0.2845], ["O", 0.1424, 0.6384, 0.7756], ["O", 0.4891, 0.3804, 0.0276], ["La", 0.5926, 0.9374, 0.3164], ["O", 0.9809, 0.7664, 0.4377], ["O", 0.7109, 0.2376, 0.0034], ["O", 0.3911, 0.6813, 0.1181], ["O", 0.5091, 0.8449, 0.4713], ["O", 0.3947, 0.4182, 0.2914]]}, "run_times": ["r²SCAN and HSE06 on the channel's crystal in our DFT code (4 atoms): 11 s on 16 vCPUs (Intel Xeon).", "melt, quench and vibrations of the glass with PET-MAD, 6 runs (94 atoms): 1,153 to 1,709 s each on 4 vCPUs (AMD EPYC).", "r²SCAN relaxation of the glass in our DFT code, 6 runs (94 atoms): 310 to 923 s each on 16 vCPUs (Intel Xeon).", "levels of the glass in our DFT code, once with HSE06 and twice with dielectric-dependent PBE0, 6 runs (94 atoms): 392 to 579 s each on 16 vCPUs (Intel Xeon).", "melt and quench of the insulator on the channel with PET-MAD, 10 runs (275 atoms): 778 to 1,650 s each on 16 vCPUs (AMD EPYC, Intel Xeon).", "r²SCAN relaxation of the stack in our DFT code, 10 runs (365 atoms): 653 to 1,180 s each on 16 vCPUs (AMD EPYC, Intel Xeon)."]}